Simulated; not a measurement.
{"property": "capture of carriers at a defect's level", "host": "β-Ga₂O₃", "formula": "Ga2O3", "space_group": "C2/m", "defect": "S on a site of O next to Zn on a site of Ga", "symbol": "S_O–Zn_Ga", "level": "(+1/0)", "lies_on": "site 1 of O's 3 kinds (3 Ga at a mean 1.91 Å in the crystal) and site 2 of Ga's 2 kinds (6 O at a mean 2.00 Å in the crystal)", "series": ["Capture at the levels of S_O–Zn_Ga in β-Ga₂O₃", "Capture at the (+1/0) level of S_O in β-Ga₂O₃, alone and with a neighbouring defect", "Capture at the (+1/0) level of Zn_Ga in β-Ga₂O₃, alone and with a neighbouring defect"], "method": "Every value is calculated by DFT, and not measured, in our plane-wave PAW DFT code. Each is under its method's name: the screened hybrid HSE06; DD-r²SCAN, which is r²SCAN with a share of 1/ε∞ = 0.265 of unscreened exact exchange; the middle-range hybrid HISS; or plain r²SCAN, whose gap is too narrow. The cell has 170 sites, on r²SCAN's lattice, with one mean-value k-point and smooth cutoffs centred on 510 eV (HSE06 and HISS) and 540 eV (DD-r²SCAN and r²SCAN). Each charge's start came from a search of many sites, shapes and spins in r²SCAN and HSE06, on an earlier build. HSE06 relaxed those starts. To find two states that a downhill path joins, one charge's structure is then given the other charge and relaxed. Each method relaxed both states at those spins, and followed each along the line through the minima, with closed shells kept unpolarised. Lower electronic states were searched for at both minima's structures, and not at the other points. The points take a looser SCF tolerance than the default, which moved a test's energy by under 0.2 meV. Where the carrier leaves its orbital on the defect, the difference of the two curves is extended as a straight line. Levels have Kumagai and Oba's correction (Phys. Rev. B 89, 195205), and count from that method's own band edges. The ions beyond the cell are added, as a second vibration that a point charge displaces, to the relaxation energies, Huang–Rhys factors, light, barriers and cross-sections. Cross-sections follow Alkauskas, Yan and Van de Walle (Phys. Rev. B 90, 075202), on each method's anharmonic curves. All take HSE06's electron–phonon coupling with the bands within 26 meV of the edge, uncorrected for the cell's charge, and a point charge's Sommerfeld factor at HSE06's harmonic mean mass. That analysis is by our own code. There is no spin–orbit coupling, dispersion term, vibrational entropy or narrowing of the gap by vibrations.", "lab_check": {"result": "This kind missed most of the marks that were set before it was compared with measurements. Only its levels passed. The figures are HSE06's, mostly for Si, Ge and GaN, and no gate oxide or silicon nitride was checked.", "levels": "Passed in HSE06 and DD-r²SCAN, and missed in the other two. 55 of 57 were found, and missed by 0.13 eV on average (10% of the gap), and by up to 0.67. DD-r²SCAN's missed by 0.13, HISS's by 0.18 and r²SCAN's by 0.28. Differences within a host missed by 0.14 eV, which is 90% of their mean size, though those over 0.2 eV had the right sign in 93% of pairs. The only three in oxides (Ga₂O₃ and ZnO) were all about 0.4 eV too shallow (34 to 71% of their depth). HSE06's gaps of GaN and AlN are 8% too narrow, and the other hybrids' 5 to 16% too wide. Oxides' gaps may be further off.", "relaxation_energies": "Missed. 20 were too large by 0.17 eV on average (53% of the measured mean), as an offset and not a factor, and the other hybrids' were larger still. In GaN about 0.07 eV of that comes from how the measured ones are defined. Changes within a host were good to 28%, and those over 0.1 eV had the right sign in 96% of pairs. Ten phonon energies were 37% too low, largely as they leave out the ions beyond the cell.", "light": "Missed. All 16 energies were too low, by 0.45 eV on average (17%; DD-r²SCAN's missed by 12% and HISS's by 11%) and by up to 1.3 in ZnO, though changes over 0.2 eV within a host all had the right sign. Ten widths in GaN were within 11% on average, but their order was unreliable.", "cross_sections": "Missed badly. 30 of 44 got a value. The 16 that release under three times their relaxation energy were off by a median factor of 10, and by up to 10⁵. The other 14 were off by a median factor of about 6,000, and by up to 10¹⁰ or more, nearly all too low, as were all 7 at attractive centres.", "barriers": "Missed. The cross-sections' own had a value for only 11, which missed by 0.02 eV on average, or as much as their size. Of the 16 classical barriers on the curves, 8 were under 0.1 eV, and the rest were 0.12 to 2.3 eV. So a high barrier or a small cross-section here doesn't show that the real capture is slow."}, "known_error": "A random sample, of 69 levels of 25 defects, was repeated in HSE06 in a cell about twice as large, at one k-point. In gaps over 2 eV the levels moved by 0.3% of the gap on average, the relaxation energies by 1.5% of their mean and the barriers by 5% of theirs. In narrower gaps those were 1.3%, 7% and 27%, the last mostly in a few cases. Cross-sections typically moved under twofold, but at worst by over 10⁵ (in Ge). By the later, fuller set of those repeats, about one in nine distances between the minima, and one in seven Huang–Rhys factors, moved by 10% or more. Searching 26 crossings in all coordinates changed their barriers by about 20% of their mean, and lowered 5 by over 0.1 eV. In a small cell, VASP's HSE06 repeated 172 sums of the two relaxation energies to 0.3% of their mean in the wider gaps, and to 0.5% in the narrower. In one more it ended in another electronic state, and was 55% higher. A barrier that rests on an extended curve is rough. Searching 61 defects again, with three times the random moves, found a lower state at 7 of their 183 stable charges (4%).", "definitions": "Q is the mass-weighted distance along the straight line from the higher charge's minimum (x = 0) to the lower's (x = 1). A charge's relaxation energy is its energy at the other's structure above its own minimum. Its phonon energy is from the cell's curvature along Q about that minimum, and its Huang–Rhys factor counts the phonons in its relaxation. A barrier on the curves is the least classical energy at which the two states meet, with the carrier at its band's edge. Tunnelling or a crossing off the line can make a real activation energy far lower, and a repulsive centre's field adds to it. Marcus's is (released − λ)²/4λ, for the mean relaxation energy λ, where the two are within twofold. A capture is inverted if it releases more than the final charge's relaxation energy. Light's energies are vertical ones, between the level and that band's edge. They're given where they lie in the gap and both charges keep the carrier on the defect, and don't show that it glows. A width is at half height, for a Gaussian. It takes one vibration along the line for all those in the cell, and so is narrower than they would give wherever soft and stiff ones both take part. A cross-section is for direct capture by many phonons alone, into one final structure, and is the coefficient over √(3kT/m), with the density-of-states mass. It leaves out capture through excited or hydrogen-like states, other vibrations, Auger capture and light, so a real one can be far larger. The carrier is taken to be in its band, though many oxides trap holes by themselves. A host's atom between the sites, with an empty site beside it, has sometimes just swung aside by about 1 Å, with its bonds whole. A small v is a vacancy.", "notes_with_values_in_HSE06_unless_they_name_another_method": ["In this host HSE06 traps a hole with no defect, about 0.24 eV from its band's edge. So a defect binds one only by as much as its level is deeper than that.", "Some of these results are doubtful; see the notes after them."], "band_gap_eV": {"HSE06": 4.21, "DD-r²SCAN": 5.54, "HISS": 5.39, "r²SCAN": 3.02}, "level_above_valence_band_eV": {"HSE06": 2.29, "DD-r²SCAN": 2.88, "HISS": 2.98, "r²SCAN": 1.11}, "distance_between_the_minima_u½Å": {"HSE06": 4.46, "DD-r²SCAN": 4.75, "HISS": 4.88, "r²SCAN": 4.59}, "longest_move_of_an_atom_Å": {"HSE06": 0.67, "DD-r²SCAN": 0.71, "HISS": 0.72, "r²SCAN": 0.68}, "part_of_each_relaxation_energy_from_ions_beyond_the_cell_eV": 0.3, "states": [{"charge": 1, "net_spin_μB": 0, "structure_in_HSE06": "One S lies 0.74 Å from a 3-fold site of O, with 1 O at 1.68 Å, 2 Ga at 2.25 to 2.38 Å and 1 Zn at 2.69 Å. One Zn lies on a 6-fold site of Ga, with 5 O at 1.97 to 2.15 Å and 1 S at 2.69 Å. Those two atoms are 2.69 Å apart. Of the host's other atoms, these have drawn apart: O–Ga from 1.94 to 2.83 Å.", "relaxation_is_a_rough_one_from_an_extended_curve_in": "r²SCAN", "relaxation_energy_eV": {"HSE06": 2.41, "DD-r²SCAN": 2.7, "HISS": 3.01, "r²SCAN": 1.57}, "phonon_energy_meV": {"HSE06": 63, "DD-r²SCAN": 65, "HISS": 67, "r²SCAN": 60}, "Huang_Rhys_factor": {"HSE06": 37.0, "DD-r²SCAN": 41.0, "HISS": 44.0, "r²SCAN": 25.0}}, {"charge": 0, "net_spin_μB": 1, "structure_in_HSE06": "One S lies 0.51 Å from a 3-fold site of O, with 2 Ga at 2.22 to 2.33 Å, 1 Zn at 2.44 Å and 3 O at 2.59 to 2.82 Å. One Zn lies on a 6-fold site of Ga, with 5 O at 1.97 to 2.18 Å and 1 S at 2.44 Å. Those two atoms are 2.44 Å apart.", "relaxation_is_a_rough_one_from_an_extended_curve_in": "HSE06, DD-r²SCAN, HISS and r²SCAN", "relaxation_energy_eV": {"HSE06": 2.63, "DD-r²SCAN": 2.92, "HISS": 2.98, "r²SCAN": 2.6}, "phonon_energy_meV": {"HSE06": 36, "DD-r²SCAN": 37, "HISS": 38, "r²SCAN": 37}, "Huang_Rhys_factor": {"HSE06": 68.0, "DD-r²SCAN": 75.0, "HISS": 75.0, "r²SCAN": 66.0}}], "electron_capture": {"reaction": "S_O–Zn_Ga(+1) + e⁻ → S_O–Zn_Ga(0)", "centre": "attractive", "energy_released_eV": {"HSE06": 1.92, "DD-r²SCAN": 2.66, "HISS": 2.41, "r²SCAN": 1.91}, "barrier_rests_on_an_extended_curve_in": "HSE06, DD-r²SCAN, HISS and r²SCAN", "barrier_on_the_curves_eV": {"HSE06": 0.09, "DD-r²SCAN": 0.01, "HISS": 0.05, "r²SCAN": 0.09}, "Marcus's_barrier_eV": {"HSE06": 0.04, "DD-r²SCAN": 0.0, "HISS": 0.03, "r²SCAN": 0.0}, "absorbed_light_that_frees_the_carrier_eV": {"DD-r²SCAN": 5.36}, "no_cross_section": "No usable electron–phonon coupling was obtained."}, "hole_capture": {"reaction": "S_O–Zn_Ga(0) + h⁺ → S_O–Zn_Ga(+1)", "centre": "neutral", "energy_released_eV": {"HSE06": 2.29, "DD-r²SCAN": 2.88, "HISS": 2.98, "r²SCAN": 1.11}, "barrier_rests_on_an_extended_curve_in": "r²SCAN", "barrier_on_the_curves_eV": {"HSE06": 0.01, "DD-r²SCAN": 0.02, "HISS": 0.0}, "Marcus's_barrier_eV": {"HSE06": 0.01, "DD-r²SCAN": 0.0, "HISS": 0.0, "r²SCAN": 0.11}, "emitted_light_eV": {"DD-r²SCAN": 0.18}, "no_cross_section": "No usable electron–phonon coupling was obtained."}, "agreement_between_methods": {"the_level_lies": {"in the gap's upper half": "HSE06, DD-r²SCAN and HISS", "in the gap's lower half": "r²SCAN"}, "the_lower_barrier_on_the_curves_is": {"the hole's": "HSE06 and HISS", "neither, within 0.05 eV or both too high": "DD-r²SCAN and r²SCAN"}, "the_electron's_capture_is": {"not inverted": "HSE06, DD-r²SCAN, HISS and r²SCAN"}, "the_hole's_capture_is": {"not inverted": "HSE06, HISS and r²SCAN", "inverted": "DD-r²SCAN"}, "range_of_λ_among_the_hybrids_as_percent_of_its_mean": 17}, "atoms_in_HSE06": {"orbital_that_takes_the_carrier": "By Löwdin's projections at x = 0.5 and one k-point, which can make like atoms differ, it has 49% on S1 (mostly p) and 27% on O1 (mostly p), and 1% on the half of the atoms that is furthest from the defect.", "bonds_and_near_distances_that_change_most_Å_from_+1_to_0": ["O1–S1 1.681 → 2.588", "O1–Ga4 2.831 → 2.001", "S1–Zn1 2.689 → 2.444", "Ga3–O1 2.199 → 1.985", "Ga4–O8 1.905 → 2.049", "O7–Ga5 2.187 → 2.092"], "columns": "atom | place at x = 0, in Å from the defect's middle | move to x = 1, in Å | moments at x = 0 and 1, in μB | Bader charges likewise", "nearest_atoms": ["S1 | 0.51 0.94 -0.81 | -0.15 -0.17 0.12 | 0.00 0.54 | -0.01 -0.63", "Zn1 | -0.51 -0.94 0.81 | -0.02 0.00 -0.01 | 0.00 0.07 | 1.37 1.37", "O1 | 1.84 1.79 -1.37 | 0.42 0.39 -0.35 | 0.00 0.18 | -1.23 -1.26", "O2 | -2.38 -0.78 0.24 | -0.03 -0.02 0.01 | 0.00 0.03 | -1.32 -1.32", "O3 | -0.62 -2.47 2.14 | -0.01 0.01 -0.01 | 0.00 0.01 | -1.34 -1.34", "O4 | -0.07 -2.40 -0.53 | -0.01 -0.03 0.00 | 0.00 0.03 | -1.33 -1.32", "O5 | 1.48 -0.83 1.43 | 0.00 -0.01 0.01 | 0.00 0.02 | -1.33 -1.33", "O6 | -0.63 0.80 2.05 | 0.00 0.00 0.03 | 0.00 0.03 | -1.33 -1.33", "Ga1 | -0.73 0.72 -2.67 | 0.01 -0.01 0.04 | 0.00 0.02 | 1.86 1.86", "Ga2 | -0.53 2.37 0.80 | 0.00 -0.02 -0.01 | 0.00 0.01 | 1.97 1.97", "Ga3 | 2.66 0.57 -3.00 | 0.00 0.10 0.06 | 0.00 0.00 | 2.04 2.05", "O7 | 0.77 3.69 -3.54 | -0.03 0.03 -0.03 | 0.00 0.00 | -1.34 -1.35", "Ga4 | 2.66 3.89 -3.10 | -0.04 -0.14 0.17 | 0.00 0.01 | 2.02 2.05", "Ga5 | 0.88 5.29 -5.03 | 0.02 -0.04 0.04 | 0.00 0.00 | 2.05 2.05", "O8 | 2.80 5.29 -4.38 | 0.00 -0.04 0.07 | 0.00 0.00 | -1.35 -1.35"]}, "curves_in_HSE06": {"columns": "x | Q in u½Å | the cell's energy in eV above its own minimum, of S_O–Zn_Ga(+1) | of S_O–Zn_Ga(0). Brackets mark a point that the curve leaves out, as one charge's electrons are changing their state there or before it, and a dash one that wasn't obtained.", "points": ["-0.39 | -1.76 | 2.670 | (4.928)", "-0.31 | -1.40 | 1.455 | (3.712)", "-0.22 | -1.00 | 0.635 | (2.885)", "-0.15 | -0.68 | 0.261 | (2.497)", "0.00 | 0.00 | 0.000 | (2.094)", "0.17 | 0.74 | 0.188 | 1.570", "0.33 | 1.49 | 0.593 | 0.990", "0.50 | 2.23 | 1.056 | 0.547", "0.67 | 2.97 | 1.482 | 0.248", "0.83 | 3.72 | 1.828 | 0.067", "1.00 | 4.46 | 2.112 | 0.000", "1.25 | 5.56 | 2.629 | 0.238", "1.37 | 6.13 | 3.116 | 0.661", "1.50 | 6.70 | (3.957) | 1.469", "1.62 | 7.21 | (5.179) | 2.675"]}, "host_crystal": {"primitive_cell_Å": ["0.0000 3.0398 0.0000", "-1.3888 0.0000 5.6410", "6.1283 -1.5199 0.0022"], "supercell_matrix": [[-2, -2, -1], [-4, 1, 0], [1, -1, -2]], "nearest_image_Å": 12.6, "means_over_directions_in_r²SCAN": {"optical_permittivity": 3.78, "static_permittivity": 11.0, "mean_longitudinal_optical_phonon_meV": 80}, "masses_of_one_band_and_valley_in_HSE06": {"electron": {"density_of_states": 0.27, "harmonic_mean": 0.27}, "hole": {"density_of_states": 3.7, "harmonic_mean": 3.6}}}, "notes_on_the_results": {"notes_with_values_in_HSE06_unless_they_name_another_method": ["At the other charge's structure S_O–Zn_Ga(+1) has a lower electronic state than the one whose values are given: by 0.12 eV in HSE06 (net spin 0 μB), 0.36 eV in DD-r²SCAN (net spin 2 μB) and 0.35 eV in HISS (net spin 2 μB).", "This S_O–Zn_Ga(0) lies 0.05 eV above the lowest that was found at that charge, which lies on site 1 of Ga's 2 kinds (4 O at a mean 1.84 Å in the crystal) and site 1 of O's 3 kinds (3 Ga at a mean 1.91 Å in the crystal). The level between the two charges' lowest states, which needs a change of site, is at 2.24 eV from the valence band's edge.", "S_O–Zn_Ga(0) is never the lowest charge (a negative U), by at least 0.27 eV: +1 and -1 are equal at 1.97 eV from the valence band's edge, though their lowest states and its own aren't all on one kind of site.", "In HSE06, DD-r²SCAN, HISS and r²SCAN an atom moves by over 0.6 Å, so one straight vibration describes the change only roughly."]}, "run_times": ["HSE06 relaxation and search for lower electronic states in our DFT code, 3 runs (170 atoms): 24 to 34 s each on one H100.", "HSE06 in our DFT code: both charges' relaxations, the points of both curves, and the searches for lower electronic states (170 atoms): 241 s on one H100.", "HSE06 relaxation of the perfect supercell, and band edges in the primitive cell, in our DFT code (170 atoms): 19 s on one H200.", "DD-r²SCAN in our DFT code: both charges' relaxations, the points of both curves, and the searches for lower electronic states (170 atoms): 338 s on one H100.", "DD-r²SCAN relaxation of the perfect supercell, and band edges in the primitive cell, in our DFT code (170 atoms): 17 s on one H200.", "HISS in our DFT code: both charges' relaxations, the points of both curves, and the searches for lower electronic states (170 atoms): 447 s on one H100.", "HISS relaxation of the perfect supercell, and band edges in the primitive cell, in our DFT code (170 atoms): 51 s on one H200.", "r²SCAN in our DFT code: both charges' relaxations, the points of both curves, and the searches for lower electronic states (170 atoms): 1,630 s on 32 vCPUs (AMD EPYC 9755).", "r²SCAN relaxation of the perfect supercell, and band edges in the primitive cell, in our DFT code (170 atoms): 20 s on 32 vCPUs (AMD EPYC)."]}